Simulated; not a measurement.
{"material": "amorphous B₆₉H₂₁N₁₀ at 1.824 g/cm³", "nominal_atomic_percent": {"B": 69.0, "H": 21.0, "N": 10.0}, "how_its_cells_were_made": "Learned potentials (NEPs) cooled 6 melts of about 118 atoms (starting temperature 2500 to 3300 K) at 5.4 to 24 K/ps, at the stated density. Of several coolings of each, the amorphous one of lowest energy was annealed by the learned potential PET-MAD. The amorphous ones were 6 from NEP89. VASP, in r²SCAN+rVV10 without spin, then relaxed each glass's atoms at 0 K. Springs hindered gas molecules from forming while it was hot. The density is an input. So fast a quench leaves far more dangling bonds than a real film has, and the composition may really crystallise or unmix.", "caution": "Some of these results are doubtful; see the notes after them.", "cell": "Number 1 of 6. One cell's values scatter about the glass's.", "atoms_in_the_cell": {"B": 81, "H": 25, "N": 12}, "structure": {"method": "A learned potential's quench, last relaxed in r²SCAN+rVV10 by our DFT code.", "cubic_cell_side_angstrom": 9.91, "positions_angstrom": {"B": [[1.56, 8.51, 3.19], [7.08, 5.54, 5.36], [4.22, 8.05, 2.65], [3.38, 7.63, 6.0], [3.47, 9.26, 4.91], [3.31, 4.79, 8.82], [5.29, 1.46, 5.04], [1.44, 0.26, 6.64], [4.5, 3.44, 8.78], [8.23, 3.03, 1.04], [4.82, 7.62, 8.12], [2.86, 5.34, 0.56], [9.49, 5.88, 8.47], [2.26, 7.35, 2.11], [6.56, 1.26, 2.49], [5.8, 6.59, 4.66], [3.69, 2.03, 9.6], [0.15, 9.79, 5.48], [2.59, 2.02, 4.4], [7.7, 8.44, 3.58], [2.07, 2.64, 0.28], [5.16, 9.6, 4.63], [6.59, 2.2, 0.98], [5.15, 1.07, 3.36], [4.24, 2.51, 4.01], [7.86, 0.0, 2.63], [4.14, 4.1, 1.63], [8.13, 6.82, 2.93], [2.48, 8.79, 7.75], [3.18, 6.84, 3.43], [7.04, 0.42, 1.02], [6.28, 8.29, 4.7], [6.41, 7.3, 3.12], [5.5, 3.41, 7.39], [2.79, 0.74, 5.69], [2.84, 5.24, 3.8], [0.65, 0.03, 3.69], [8.08, 1.53, 0.1], [7.22, 2.9, 2.5], [3.84, 2.09, 5.67], [8.48, 6.54, 5.84], [1.61, 7.48, 9.57], [6.65, 7.1, 6.18], [9.44, 0.87, 2.65], [3.42, 2.45, 1.4], [5.68, 4.87, 4.52], [4.24, 5.8, 4.45], [6.94, 5.66, 3.55], [0.5, 7.26, 7.31], [5.36, 7.15, 0.64], [8.48, 9.72, 6.02], [2.22, 7.86, 4.85], [8.5, 5.73, 4.27], [4.52, 4.1, 3.5], [4.02, 9.64, 3.22], [1.68, 4.29, 3.08], [8.02, 1.58, 3.45], [2.74, 3.09, 8.61], [0.52, 8.32, 4.53], [1.77, 4.24, 9.46], [6.3, 2.57, 6.18], [6.44, 4.12, 6.12], [9.04, 2.7, 2.58], [8.8, 0.19, 1.09], [6.76, 6.27, 8.7], [7.85, 8.26, 5.49], [1.12, 8.47, 6.26], [0.42, 4.69, 6.87], [2.82, 6.22, 5.3], [9.5, 1.79, 1.14], [0.1, 3.85, 3.3], [1.28, 1.1, 4.99], [3.48, 1.44, 2.82], [4.66, 4.77, 0.07], [2.31, 3.88, 1.51], [6.23, 4.18, 3.03], [9.02, 7.39, 4.35], [2.43, 0.32, 3.77], [4.4, 0.43, 6.07], [5.02, 2.95, 0.51], [1.19, 3.32, 4.7]], "H": [[8.47, 4.06, 0.53], [0.92, 1.92, 0.46], [9.2, 4.7, 4.23], [1.33, 9.52, 9.27], [8.14, 5.5, 9.89], [4.78, 0.2, 7.16], [6.36, 9.55, 0.45], [3.29, 5.54, 7.9], [8.19, 1.52, 8.82], [6.01, 2.11, 7.33], [6.13, 4.62, 7.27], [0.53, 4.94, 2.75], [7.95, 0.62, 6.73], [2.1, 5.61, 6.05], [3.9, 0.91, 9.27], [6.59, 1.77, 5.23], [1.05, 0.89, 7.58], [6.53, 5.42, 0.73], [3.67, 2.96, 6.45], [4.09, 8.64, 9.78], [8.08, 1.57, 4.65], [2.23, 2.75, 7.61], [9.35, 9.17, 0.57], [8.6, 6.67, 1.85], [9.74, 3.71, 8.67]], "N": [[5.89, 5.84, 0.05], [6.06, 6.97, 7.61], [9.55, 6.07, 6.84], [2.26, 6.77, 0.8], [0.58, 6.99, 8.7], [0.43, 4.53, 8.52], [4.74, 7.91, 9.53], [8.1, 5.92, 8.97], [3.65, 8.03, 7.33], [0.78, 3.76, 5.94], [2.07, 8.84, 9.12], [5.39, 7.46, 2.03]]}}, "density": {"method": "It's an input.", "g_per_cm3": 1.82}, "pressure": {"method": "The static pressure at that density, in r²SCAN+rVV10 by our DFT code.", "known_error": "It was within 1.5 GPa of VASP's in 19 films. It depends on the quench, and isn't a prediction of a deposited film's stress.", "gpa": -3.6}, "thermal_conductivity": {"method": "Calculated by the harmonic theory of Allen and Feldman, in r²SCAN+rVV10 without spin, by our plane-wave PAW DFT code. That relaxed the cell's atoms again at its volume, to 0.003 eV/Å, and found its force constants by perturbation theory, at 500 eV and the k-point (¼, ¼, ¼). They were interpolated to 4×4×4 wavevectors, with the long-ranged forces of the Born charges. A mode's diffusivity sums its couplings to the others by the heat flux, and we gave that sum's delta function a Gaussian's standard deviation of 2.1 meV, which is four spacings of the lower half of the modes. The modes have Bose–Einstein statistics, and the structure is frozen at every temperature. Anharmonicity, the long free paths of sound waves, any electrons' heat and a film's interfaces are left out.", "known_error": "It failed its check, and can read far too low. For 17 films of silicon nitride, silicon and carbon at room temperature, it gave a median 0.7 of the measured value, and 0.4 to 1.0 for eight in ten. It told them apart no better than one constant does. Hydrogenated silicon came out at a third of the measured value, and a bulk diamond-like carbon at under a tenth. Three carbon films read 0.8 to 1.5 at room temperature, and 0.4 to 0.9 at 100 K.", "cautions": ["Some of these results are doubtful; see the notes after them."], "at_300_k_w_per_m_k": 0.961, "along_x_y_and_z_at_300_k_w_per_m_k": [1.11, 0.84, 0.93], "by_temperature_w_per_m_k": {"100 K": 0.339, "150 K": 0.536, "200 K": 0.707, "250 K": 0.848, "300 K": 0.961, "400 K": 1.12, "500 K": 1.22, "600 K": 1.28}, "notes_on_the_results": {"cautions": ["In this cell, halving or doubling the Gaussian changes the value at 100 K by 24%."]}}, "dielectric_response": {"method": "Perturbation theory in r²SCAN+rVV10 by our DFT code, on a shifted 2×2×2 mesh, with the ions' part from the harmonic modes at Γ. One soft mode can dominate that part in a cell.", "known_error": "These weren't checked against measurements, and defect levels in a quenched cell's gap can inflate them. In 16 cells the electronic constant was a median 7% above that of a method in VASP, and the static one 11%.", "electronic_dielectric_constant": 6.76, "static_dielectric_constant": 8.84, "mean_born_charges_e": {"B": 0.37, "H": -0.17, "N": -2.14}}, "notes_on_the_results": {"caution": ["Some or all of this glass's cells have partly unmixed, into domains about as wide as a cell. So the values can depend on the cell's size, and needn't be a uniform glass's."]}, "run_times": ["r²SCAN+rVV10 relaxation, perturbation theory with a field and Allen–Feldman sums in our DFT code (118 atoms): 516 s on 16 vCPUs (AMD EPYC)."]}